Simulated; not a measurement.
{"formula": "Zn3TeS2", "space_group": "Cc", "property": "point defect", "of": {"defect": "interstitial H"}, "method": {"name": "r²SCAN supercell at one k-point, searched from several starting structures in PBEsol, corrected for its size, and set against HSE06's band edges", "program": "VASP 6.6.1, with our DFT code for the band edges and the permittivity, and pydefect 0.10.1 for the correction", "known_error": "Hydrogen's levels were 0.07 eV from measured ones on average in eight semiconductors; formation energies were 0.5 eV off for Schottky and Frenkel pairs, nearly all in halides, and a like calculation of neutral oxygen vacancies was 0.8 eV off."}, "notes": ["Charges from +1 to −1 were calculated, in a supercell of 48 atoms whose images lie 10.5 Å apart. There, at one mean-value k-point, away from Γ, VASP relaxed 13 defect structures with PBEsol, and then, with r²SCAN, the best at each charge that the defect held. A relaxation stops, often at its first step in the second functional, once it is predicted to gain under 4 meV more in the first or 8 meV in the second, and that gain is counted. One that runs out of steps may have up to 50 meV left. The size correction (after Kumagai and Oba) uses a static permittivity of 9.6 to 9.7 by axis.", "H₂ is taken as no richer than at 1000 K and 1 bar, and all else is at 0 K. Steam and hydrogen's other gaseous compounds are counted only as solids at 0 K, so in a crystal that hydrogen reduces easily the true formation energy is higher.", "Only its likeliest places were calculated, so a lower one may have been missed. Only the nearest neighbours are listed, so longer bonds may be left out. HSE06 often makes so wide a gap too narrow, by a few tenths of an eV or, in the widest, by over 2 eV, so levels may lie further from one edge or both than is given, and one just inside the true gap may be missed. The edges' error also passes into the formation energies of charged states, and of those with a shallow or localised carrier.", "The remaining notes are on the crystal's structure and ground state.", "The gap in r²SCAN is typically 20 to 30% too narrow, by our tests."], "structure": {"cell": {"a": 6.892, "b": 11.947, "c": 6.883, "beta": 109.35}, "sites": [["Zn", "4a", 0, 0.0813, 0], ["Zn", "4a", 0.0364, 0.2355, 0.5024], ["Zn", "4a", 0.0448, 0.3992, 0.0326], ["Te", "4a", 0.4021, 0.0859, 0.1348], ["S", "4a", 0.4005, 0.2568, 0.6369], ["S", "4a", 0.4021, 0.4171, 0.1359]], "relaxed_in": "r²SCAN", "starting_structure": "a calculated one from the Alexandria database"}, "values": {"host_band_gap_eV": 2.58, "stable_charges": [1, -1], "transition_levels": [{"charges": "+1/-1", "above_valence_band_eV": 1.48, "below_conduction_band_eV": 1.1}], "formation_energy_with_fermi_level_at_valence_band_top_eV": {"+1": 0.68, "-1": 3.64}, "formation_energy_with_fermi_level_in_mid_gap_eV": 1.97, "growth_for_these_energies": {"favours_the_defect": "most", "chemical_potentials_from_elements_at_0_K_eV": {"H": -0.71}, "in_equilibrium_with": ["H₂ gas at 1000 K and 1 bar"]}}, "ground_state": {"method": "r²SCAN", "program": "our DFT code", "energy_above_hull_meV_per_atom": 42, "magnetic_order": "none"}, "notes_on_the_results": {"notes": ["Aligned by the mean electrostatic potential, HSE06's valence-band top lies 0.33 eV below r²SCAN's, and its conduction-band bottom 0.20 eV above r²SCAN's, whose gap is 2.05 eV with the supercell's settings. These values leave out spin–orbit coupling, which narrows the ground state's gap by 0.10 eV. Unless it is said below, a deep level stays put while those edges move, so its depth changes by that edge's shift.", "The level (+1/−1) takes more than one electron at once (negative U), and there the charge 0 lies 0.38 eV higher with its electron self-trapped (and its self-interaction taken out).", "At a charge of +1, it has 1 S at 1.36 Å, and one Zn atom has moved 0.8 Å away from it. At a charge of −1, it has 2 Zn at 1.67 to 1.72 Å.", "The following capture's numbers are only for information, and aren't settled, since one of its two states is never stable. At a charge of 0 the defect can capture a hole from the valence-band top, which frees 1.86 eV. The atoms then move, by 4.1 amu^½ Å in mass-weighted distance, and give 1.10 eV to phonons, so the emission peaks at 0.76 eV. Of that relaxation, 0.09 eV is the correction for the cell's size, mostly for the ions' polarisation beyond it. The motion and its forces are only those within the cell. By the forces that set off that motion, the phonons' mean energy is 134 meV, and so the Huang–Rhys factor is 8.2. That makes the band 0.91 eV wide at half its height in the cold, and 0.91 eV at 300 K. The two states' parabolas cross 0.13 eV up, which is the classical barrier to capture without light. Any error in HSE06's gap passes into these energies. This capture is at the level (+1/0), 1.86 eV above the valence-band top and 0.72 eV below the conduction-band bottom. That isn't among the levels above, since the state at a charge of 0 misses being stable by 0.38 eV where it comes nearest. In that state the electron traps itself. 33% of its orbital is on one S, with 22% on one Zn and 13% on one H nearby. The S's bond to H, of 1.36 Å, lengthens by 0.30 Å, and its 3 bonds to Zn, of 2.40 to 2.44 Å, shorten by between 0.07 and 0.10 Å. The S moves 0.18 Å relative to those neighbours.", "With the Fermi level at the valence-band top, the formation energy is 2.54 eV at a charge of 0. By these runs that charge is never stable."]}, "run_times": {"this_property": ["Our DFT code, r²SCAN single point (12 atoms, 36 k-points): 11 s on 4 vCPUs (Intel Xeon 6975P-C).", "Our DFT code, HSE06 single point (12 atoms, 36 k-points): 83 s on 16 vCPUs (Intel Xeon).", "Our DFT code, r²SCAN single point with band energies (12 atoms, 80 k-points, bands at 4 k-points): 13 s on 4 vCPUs (Intel Xeon 6975P-C).", "Our DFT code, r²SCAN DFPT Γ-point phonons, permittivity and Born charges with their ground state (12 atoms, 4×4×4 k-mesh, further k-points of its own for the field's response): 1.8 min on 16 vCPUs (AMD EPYC).", "pydefect, finite-size charge corrections, 17 runs: 1 to 3 s each on 4 vCPUs (AMD EPYC), summing to 35 s.", "Its runs, timed or not, include those on the perfect crystal, and any on an element, but not those behind its hull of competing phases."]}}